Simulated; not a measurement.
{"formula": "Ca3AsCl3", "space_group": "Pm-3m", "property": "point defect", "of": {"defect": "Ca vacancy"}, "method": {"name": "r²SCAN+rVV10 supercell at one k-point, searched from several starting structures in PBEsol, corrected for its size, and set against HSE06's band edges", "program": "VASP 6.6.1, with our DFT code for the band edges and the permittivity, and pydefect 0.10.1 for the correction", "known_error": "This sort of defect wasn't checked systematically, but donors' levels deeper than 0.1 eV were 0.4 eV from measured ones on average, and anion vacancies' 0.6 eV, and localised holes were up to 0.8 eV too deep; formation energies were 0.5 eV off for Schottky and Frenkel pairs, nearly all in halides, and a like calculation of neutral oxygen vacancies was 0.8 eV off."}, "notes": ["Charges from +4 to −2 were calculated, in a supercell of 56 atoms whose images lie 11.4 Å apart. There, at one mean-value k-point, away from Γ, VASP relaxed 28 defect structures with PBEsol, and then, with r²SCAN+rVV10, the best at each charge that the defect held. A relaxation stops, often at its first step in the second functional, once it is predicted to gain under 4 meV more in the first or 8 meV in the second, and that gain is counted. One that runs out of steps may have up to 50 meV left. The size correction (after Kumagai and Oba) uses a static permittivity of 9.4.", "At a charge of 0 or above, the vacancy's holes can bond the anions around it in many ways. So further starting structures brought those anions together, or moved one towards the empty site. The most promising new structures, if any, were also relaxed in r²SCAN+rVV10, and count where it finds them clearly lower. A still lower one isn't ruled out.", "The remaining notes are on the crystal's structure and ground state.", "The gap in r²SCAN+rVV10 is typically 20 to 30% too narrow, by our tests."], "caution": "Some of these results are doubtful; see the notes after them.", "structure": {"cell": {"a": 5.716}, "sites": [["Ca", "3c", 0, 0.5, 0.5], ["As", "1b", 0.5, 0.5, 0.5], ["Cl", "3d", 0.5, 0, 0]], "relaxed_in": "r²SCAN+rVV10", "starting_structure": "a calculated one from the Materials Project"}, "values": {"host_band_gap_eV": 2.73, "stable_charges": [0, -1, -2], "further_charges_may_be_stable": true, "transition_levels": [{"charges": "0/-1", "above_valence_band_eV": null, "below_conduction_band_eV": null}, {"charges": "-1/-2", "above_valence_band_eV": 1.51, "below_conduction_band_eV": 1.22, "kind": "hole localised at the defect"}], "formation_energy_with_fermi_level_at_valence_band_top_eV": {"0": null, "-1": 3.04, "-2": 4.54}, "formation_energy_with_fermi_level_in_mid_gap_eV": 1.67, "growth_for_these_energies": {"favours_the_defect": "most", "chemical_potentials_from_elements_at_0_K_eV": {"Ca": -2.48}, "in_equilibrium_with": ["solid CaCl₂ (structure by analogy)", "solid CaAsCl (structure by analogy)"]}, "opposite_growth": {"chemical_potentials_from_elements_at_0_K_eV": {"Ca": 0.0}, "in_equilibrium_with": ["elemental Ca"], "adds_to_formation_energy_eV": 2.48}, "unpaired_electrons": {"-1": 1, "-2": 0}, "capture_of_a_carrier": {"charge_before": -1, "captures": "electron", "zero_phonon_line_eV": 1.22, "relaxation_energy_eV": 0.46, "mean_phonon_energy_meV": 32, "huang_rhys_factor": 14.1, "classical_barrier_to_nonradiative_capture_eV": 0.32, "emission_peak_if_radiative_eV": 0.77, "emission_width_at_300_K_eV": 0.38}}, "ground_state": {"method": "r²SCAN+rVV10", "program": "our DFT code", "energy_above_hull_meV_per_atom": 0, "magnetic_order": "none"}, "notes_on_the_results": {"notes": ["Aligned by the mean electrostatic potential, HSE06's valence-band top lies 0.29 eV below r²SCAN+rVV10's, and its conduction-band bottom 0.31 eV above r²SCAN+rVV10's, whose gap is 2.12 eV with the supercell's settings. Unless it is said below, a deep level stays put while those edges move, so its depth changes by that edge's shift.", "The level (0/−1) isn't given: a further hole may well be held like the one before it, but this method can't show how deeply. At the level (−1/−2) the hole is localised on and around one As (one with 5 Ca neighbours). Its energy is taken from the orbital that it empties, in the distorted cell with that orbital filled, since r²SCAN would spread it out, and moves with the valence-band top from r²SCAN to HSE06. It isn't known whether the defect can turn positive.", "At a charge of −2, its 2 nearest As (at first 2.86 Å away) move by under 0.05 Å on average, and its 4 nearest Cl (at first 2.86 Å away) move about 0.15 Å outwards. At a charge of −1 the defect has the localised hole. 46% of its orbital is on one As, with 26% on another As, 5.6 Å away. The first As's 5 bonds to Ca, of 2.80 to 2.85 Å, change by between −0.02 and +0.06 Å.", "At a charge of −1 the defect can capture an electron from the conduction-band bottom, which frees 1.22 eV. The atoms then move, by 1.2 amu^½ Å in mass-weighted distance, and give 0.46 eV to phonons, so the emission peaks at 0.77 eV. Of that relaxation, 0.30 eV is the correction for the cell's size, mostly for the ions' polarisation beyond it. The motion and its forces are only those within the cell. By the forces that set off that motion, the phonons' mean energy is 32 meV, and so the Huang–Rhys factor is 14. That makes the band 0.29 eV wide at half its height in the cold, and 0.38 eV at 300 K. The two states' parabolas cross 0.32 eV up, which is the classical barrier to capture without light. Any error in HSE06's gap passes into these energies. Stiff modes rule the phonons' mean energy, so the Huang–Rhys factor is a lower bound. In our tests in GaN, this method's emission peaks were 0.15 to 0.9 eV too low.", "These further numbers aren't settled. A state at a charge of 0 isn't counted, since this method can't put a further, loosely held hole on the same footing as the trapped first one. If it is counted, then by r²SCAN+rVV10's own states, at +4, +3, +2, 0, −1 and −2, without the trapped one, (0/−1) lies 0.46 eV inside the valence band. A carrier in a wide orbital is counted from its band edge there, and moves with it from r²SCAN to HSE06. The energy of so spread a hole depends on the cell. At its one k-point, the perfect crystal's highest filled level lies 0.28 eV below the valence-band top.", "These numbers aren't settled, and are only for information. With the Fermi level at the valence-band top, the formation energy came out at 2.95 eV or less at a charge of 0. A bound isn't a run's energy, but that of the next charge with a weakly bound carrier added.", "With the Fermi level at the valence-band top, the formation energy is 5.70 eV at a charge of +2. By these runs that charge is never stable, and in a larger cell the defect may not keep it.", "Cl₂ is taken as no richer than at 1000 K and 1 bar, and all else is at 0 K. With the Fermi level less than 0.46 eV below the conduction-band bottom its energy is below zero, so it would form until it had pushed the Fermi level back.", "HSE06 often makes so wide a gap too narrow, by a few tenths of an eV or, in the widest, by over 2 eV, so levels may lie further from one edge or both than is given, and one just inside the true gap may be missed. The edges' error also passes into the formation energies of charged states, and of those with a shallow or localised carrier."]}, "run_times": {"this_property": ["Our DFT code, r²SCAN single point, 2 runs (7 atoms): 7 s (54 k-points) and 8 s (256 k-points) on 4 vCPUs (AMD EPYC).", "Our DFT code, r²SCAN single point with band energies, 3 runs (7 atoms): from 6 s (54 k-points, bands at 3 k-points) to 9 s (54 k-points, bands at 36 k-points) on 4 vCPUs (AMD EPYC), summing to 22 s.", "Our DFT code, HSE06 single point (7 atoms, 54 k-points): 15 s on 16 vCPUs (AMD EPYC).", "Our DFT code, r²SCAN DFPT Γ-point phonons, permittivity and Born charges with their ground state (7 atoms, 5×5×5 k-mesh, further k-points of its own for the field's response): 19 s on 16 vCPUs (AMD EPYC).", "pydefect, finite-size charge corrections, 34 runs: 2 to 6 s each on 4 vCPUs, summing to 97 s.", "Its runs, timed or not, include those on the perfect crystal, and any on an element, but not those behind its hull of competing phases."]}}